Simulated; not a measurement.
{"formula": "V5MoAl2", "space_group": "I4/mmm", "property": "relaxed structure and formation energy", "method": {"name": "r²SCAN", "program": "dft", "known_error": "On magnetic metals in our tests, it missed measured formation enthalpies by 0.08 eV per atom and volumes by 2% on average. Its competing phases and elements may have used any of our builds. Put on one zero, their energies agreed within 0.13 meV per atom in nine of ten, but about one magnetic run in fifty ended in another state."}, "notes": ["A learned potential took the relaxation's first steps, and DFT finished it. No distortion of lower symmetry was looked for, except any that an order of spins or orbitals brings, so the crystal may be unstable against one.", "The hull is built from a list of measured and predicted phases of these elements, in the same method. Most of those were relaxed by a learned potential and then loosely by DFT, which in a few left the potential's cell as it was.", "In our tests the cohesive energies of 22 transition metals missed by 0.4 eV per atom on average, and a compound carries its elements' errors in proportion.", "The states at the Fermi level are averaged over about 0.1 eV.", "A label such as V1 counts that element's sites, in the structure's order.", "The formation energy is relative to bcc V, bcc Mo and fcc Al.", "r²SCAN can give a metal moments that are too large, or that the real one lacks, and can choose the wrong order."], "values": {"formation_energy_eV_per_atom": -0.212, "energy_above_hull_meV_per_atom": 64, "cohesive_energy_eV_per_atom": 4.73, "band_gap_eV": 0.0, "states_at_fermi_level_per_eV_per_atom": 0.56, "unenhanced_sommerfeld_coefficient_mJ_per_K2_per_mol_of_atoms": 1.33, "density_g_per_cm3": 5.88, "volume_Å3_per_atom": 14.28, "magnetic_order": "antiferromagnetic", "kind_of_order_is_decided_in_this_method": true, "net_moment_μB_per_formula_unit": 0.0, "dimensions_of_bonding": 3, "is_polar": false, "nearest_neighbours_Å": {"V–Mo": 2.6, "V–V": 2.6, "V–Al": 2.7}, "neighbours": {"V1": "8 V at 2.60 Å, 2 Al at 2.95 Å and 4 Mo at 3.11 Å", "V2": "8 V (3 at 2.60 to 2.77 and 5 at 3.11 to 3.15 Å), 2 Mo at 2.60 Å and 4 Al (2 at 2.70 and 2 at 2.71 Å)", "Mo": "12 V (8 at 2.60 and 4 at 3.11 Å) and 2 Al at 2.97 Å", "Al": "9 V (4 at 2.70, 4 at 2.71 and 1 at 2.95 Å), 1 Mo at 2.97 Å and 4 Al at 3.11 Å"}, "lowest_mixture_of_other_formulas": [{"formula": "V3Al", "space_group": "Fm-3m", "share_of_atoms": 0.75, "formation_energy_eV_per_atom": -0.278, "structure_is_from": "our own calculations"}, {"formula": "VMo2Al", "space_group": "Ama2", "share_of_atoms": 0.25, "formation_energy_eV_per_atom": -0.269, "structure_is_from": "OQMD"}], "energy_above_that_mixture_meV_per_atom": 64}, "structure": {"cell": {"a": 4.394, "c": 11.832}, "sites": [["V", "2a", 0, 0, 0], ["V", "8g", 0, 0.5, 0.1171], ["Mo", "2b", 0, 0, 0.5], ["Al", "4e", 0, 0, 0.2494]], "relaxed_in": "r²SCAN", "before_relaxation": {"source": "a calculated one from the Alexandria database", "space_group": "I4/mmm", "cell": {"a": 4.418, "c": 11.707}, "sites": [["V", "2a", 0, 0, 0], ["V", "8g", 0, 0.5, 0.1169], ["Mo", "2b", 0, 0, 0.5], ["Al", "4e", 0, 0, 0.2491]]}}, "notes_on_the_results": {"notes": ["Another structure of this formula, one from OQMD in space group P-4m2, lies 11 meV per atom above the crystal."]}, "run_times": {"relaxation_and_ground_state": ["The learned potential PET-OMat, first guess at the structure, which DFT may not use (8 atoms): 7 s on 4 vCPUs (AMD EPYC).", "r²SCAN single point (8 atoms, 100 k-points, spin-polarised): 18 s on 4 vCPUs (Intel Xeon).", "r²SCAN relaxation, 3 runs (8 atoms, 400 k-points, spin-polarised): from 8 s (4 steps) to 27 s (6 steps) on 16 vCPUs, summing to 45 s.", "r²SCAN single point, 19 runs: from 8 s (8 atoms, 256 k-points, light settings) to 82 s (16 atoms, 128 k-points, spin-polarised, light settings) on 4 vCPUs (Intel Xeon), summing to 8.8 min.", "r²SCAN single point, 2 runs (16 atoms, 128 k-points, spin-polarised, light settings): 15 to 20 s each on 16 vCPUs (Intel Xeon).", "r²SCAN single point with band energies (8 atoms, 864 k-points, bands at 184 k-points, spin-polarised): 26 s on 16 vCPUs (Intel Xeon).", "Together these used 65 vCPU-minutes."]}}